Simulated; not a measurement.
{"formula": "NH4LaCl4", "space_group": "I4_1/a", "property": "effective masses", "method": {"name": "r²SCAN without spin–orbit coupling or phonons, as the bare bands' conductivity masses, averaged over each edge's carriers at 300 K", "program": "The DFT code and BoltzTraP2 26.3.1"}, "notes": ["A carrier's mass is the harmonic mean over directions.", "The distance to the next band is the least at one k-point, among the states within 0.1 eV of the edge.", "Values are capped at 50 mₑ. A heavier mass is only rough, and the interpolation's noise can make it far too light.", "Coordinates of k are in the reciprocal axes of the conventional cell.", "The remaining notes are on the crystal's structure and ground state.", "The gap in r²SCAN is typically 20 to 30% too narrow, by our tests."], "caution": "Some of these results are doubtful; see the notes after them.", "structure": {"origin_choice": 2, "cell": {"a": 7.209, "c": 13.753}, "sites": [["N", "4a", 0, 0.25, 0.125], ["H", "16f", 0.081, 0.1661, 0.1677], ["La", "4b", 0, 0.25, 0.625], ["Cl", "16f", 0.2218, -0.0048, 0.5046]], "relaxed_in": "r²SCAN", "starting_structure": "a calculated one from the Open Quantum Materials Database"}, "values": {"electron_mass_mₑ": "over 50", "electron_masses_by_direction_mₑ": {"in the ab plane": "over 50", "along c": "over 50"}, "electron_density_of_states_mass_mₑ": 47, "effective_density_of_conduction_states_at_300_K_per_cm3": 8e+21, "conduction_bottom_at": "zone-boundary point k = (0.5, 0, 0.5)", "distance_to_the_next_conduction_band_eV": 0.0, "hole_mass_mₑ": 1.6, "hole_masses_by_direction_mₑ": {"in the ab plane": 3.4, "along c": 0.75}, "hole_density_of_states_mass_mₑ": 1.9, "effective_density_of_valence_states_at_300_K_per_cm3": 6.5e+19, "valence_top_at": "Γ", "distance_to_the_next_valence_band_eV": 0.16}, "ground_state": {"method": "r²SCAN", "program": "dft", "energy_above_hull_meV_per_atom": 20, "magnetic_order": "none"}, "notes_on_the_results": {"notes": ["Electrons, whose edge lies at the zone-boundary point k = (0.5, 0, 0.5): 110 mₑ in the ab plane and 83 along c, with a harmonic mean of 98. Their density-of-states mass, with all bands and valleys, is 46.5 mₑ. At the edge's own wavevector, the next band lies 0.03 eV higher. Among the states within 0.1 eV of the edge, that vertical distance falls to zero.", "HSE06 puts the conduction bottom at Γ, so the electrons' masses may differ from these."], "on_the_method": {"known_error": "We have no test on bands as narrow as its electrons', whose masses depend strongly on the functional, and whose real carriers often hop as small polarons, while in our tests the holes' masses of nine semiconductors were 13% off HSE06's."}}, "run_times": {"this_property": ["r²SCAN single point with band energies, 5 runs (20 atoms, 32 k-points): from 6 s (bands at 26 k-points) to 18 s (bands at 320 k-points) on 16 vCPUs (Intel Xeon), summing to 63 s.", "BoltzTraP2, band interpolation and Boltzmann transport (20 atoms, 20 bands, 308 irreducible k-points): 7 s on 4 vCPUs (AMD EPYC).", "Together these used 17 vCPU-minutes."]}}